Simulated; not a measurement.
{"formula": "Rb2BaPt2(CN)8", "space_group": "P4/mmm", "property": "lattice thermal conductivity", "of": {"temperature_K": 300}, "method": {"name": "the phonons' Boltzmann equation with three-phonon, four-phonon and isotope scattering, and wave-like tunnelling between branches, on forces from r²SCAN", "program": "The DFT code, phono3py 4.13 and FourPhonon 1.3, with our own scripts for the force constants", "known_error": "In our tests near 300 K, some in PBEsol, crystals that were too anharmonic for this method or had imaginary modes came out at 0.3 to 4 times the measured value."}, "notes": ["Wavevectors q are in the reciprocal axes of the conventional cell.", "The values leave out spin–orbit coupling.", "The remaining notes are on the crystal's structure and ground state.", "The gap in r²SCAN is typically 20 to 30% too narrow, by our tests.", "With spin–orbit coupling a gap in r²SCAN is usually too narrow, so it needn't be nearer the real one than the gap without."], "caution": "Some of these results are doubtful; see the notes after them.", "structure": {"cell": {"a": 7.819, "c": 6.968}, "sites": [["Rb", "2e", 0, 0.5, 0.5], ["Ba", "1a", 0, 0, 0], ["Pt", "2h", 0.5, 0.5, 0.2443], ["C", "8r", 0.3211, 0.3211, 0.2414], ["N", "8r", 0.216, 0.216, 0.2383]], "relaxed_in": "r²SCAN", "starting_structure": "a measured one from the Crystallography Open Database"}, "values": {"conductivity_W_per_m_K": null}, "ground_state": {"method": "r²SCAN", "program": "dft", "energy_above_hull_meV_per_atom": 39, "magnetic_order": "none"}, "notes_on_the_results": {"notes": ["The conductivity isn't settled, since the calculation gives its phonons a mean width of 32.1% of their frequencies, counting none as over 100%, which is too wide for the method, whose limit is 8%. That width may be the method's error, since the crystal has stiff bonds, with phonons up to 2226 cm⁻¹, and where such bonds swing, as in a molecular ion, this method can overstate four-phonon scattering. Without four-phonon scattering, whose calculated rates are unsure once they are so high, the mean width would be 5.5%. The fitted force constants give no imaginary phonon.", "The solution itself came to 0.68 W/(m K), as a mean over directions. That and the figures below may be far off, and count as no values. In our tests, crystals that were too anharmonic mostly came out at 0.4 to 0.9 times their measured conductivities, but CuI at 4 times. The force constants were fitted to the forces in 64 randomly displaced supercells, with Born charges found by perturbation theory with r²SCAN.", "By direction, the solution came to 0.89 W/(m K) in the plane of a and b, and 0.26 along c.", "The heat capacity is 1.53 MJ/(m³ K). In displacements as large as classical thermal motion's, the cubic forces are 17% of the harmonic ones. The strongest bonds set that figure, which says little of a loosely held atom. Over all the modes, most of which carry little heat, the phonons' widths are on average 32.1% of their frequencies, and would be 5.5% without four-phonon scattering. Four-phonon collisions make 57% of the scattering of those that carry the heat.", "Half of the heat is carried by phonons below 26 cm⁻¹, and nine tenths below 105, in a spectrum that reaches 2226 and whose widest gap runs from 520 to 2176. Half is carried by free paths of over 5.8 nm, in modes that hold 0.64% of the heat capacity. Half is carried by phonons that are faster than 1.6 km/s, and half by those that live longer than 2.5 ps. These medians follow whichever modes still carry the heat, so more scattering can raise them. Those figures are of the mean over directions. In the worst one, half of the heat is carried by modes that hold 0.22% of the heat capacity, and the carriers' velocities have a median component that way of 1.2 km/s, and their lifetimes a median of 4.9 ps. In the best, those are 0.36%, 1.6 km/s and 2.3 ps.", "By frequency, in steps of 20 cm⁻¹ from zero, the shares of the heat are 29, 44, 8, 5, 4, 4 and 2%, with 4% above 140. By branch, counted from the lowest at each wavevector, the first 6 carry 18, 28, 27, 3, 2 and 1%, and the other 57 together 22%.", "These are the 8 modes with the largest shares of the heat on this mesh of 343 wavevectors, each with its number of equivalent wavevectors, its frequency, speed and lifetime, and their joint share: branch 3 at q = (1/7, 0, 0), ×4, 22 cm⁻¹, 3.5 km/s, 8.0 ps, 9.2%; branch 2 at q = (1/7, 0, 1/7), ×8, 16 cm⁻¹, 1.6 km/s, 12 ps, 5.9%; branch 2 at q = (1/7, 0, 0), ×4, 14 cm⁻¹, 2.2 km/s, 12 ps, 5.3%; branch 3 at q = (0, 0, 1/7), ×2, 17 cm⁻¹, 2.4 km/s, 14 ps, 4.3%; branch 3 at q = (1/7, 0, 1/7), ×8, 26 cm⁻¹, 2.9 km/s, 2.6 ps, 4.0%; branch 1 at q = (1/7, 0, 1/7), ×8, 15 cm⁻¹, 1.9 km/s, 6.2 ps, 3.8%; branch 3 at q = (1/7, 1/7, 0), ×4, 33 cm⁻¹, 3.1 km/s, 3.5 ps, 2.8%; branch 2 at q = (1/7, 1/7, 1/7), ×8, 18 cm⁻¹, 1.7 km/s, 5.9 ps, 2.7%. The modes nearest Γ also stand for the longer waves that the mesh misses, so their shares, and those of the lowest frequencies, depend on the mesh. The four-phonon rates are sampled at random, so the lifetime and share of a mode that is scattered mostly that way can be far off.", "It would be 62% higher without four-phonon scattering, the same with one isotope of each element, and the same by relaxation times. Tunnelling between modes gives 69% of it, or 0.47 W/(m K), which is left out of the shares of the heat above. Our own correction for the longest sound waves, which phono3py's mesh samples poorly, gives 5% of the conductivity. In grains of 100 nm, whose walls scatter every phonon, it is 0.66 W/(m K), or 97% as much. That includes 0.47 W/(m K) of tunnelling, which was calculated again with the walls' scattering added to the modes' widths. Of the heat in those grains, tunnelling aside, half is carried below 27 cm⁻¹ and nine tenths below 109, and the lowest three branches carry 70%. With tunnelling, the conductivity within such a grain is 0.87 W/(m K) along a, 0.87 along b and 0.24 along c. Tunnelling isn't calculated again for the mean values without four-phonon scattering and with one isotope of each element, but is held at 0.47 W/(m K).", "By the fitted force constants, the lowest optical mode at Γ is 41 cm⁻¹, moving the atoms mostly perpendicular to c, with 60% of its kinetic energy on Pt, 24% on N and 16% on C; and the lowest mode of the waves that double the cell, at R, is 25 cm⁻¹, moving the atoms mostly perpendicular to c, with 44% of its kinetic energy on Pt, 22% on Rb, 20% on N and 13% on C. Under 40 cm⁻¹ the fit can be off by tens of cm⁻¹, and can hide a weak instability. A mode can be low because its atoms are heavy, so these shares needn't show which atom is held most loosely.", "At 300 K its phonons are strongly damped. Heat then also shifts their frequencies, which is left out, and can change the value by a third or more. The widths and the four-phonon share may be too high, and the conductivity too low, since the crystal has stiff bonds, with phonons up to 2226 cm⁻¹, and where such bonds swing, as in a molecular ion, this method can overstate four-phonon scattering.", "A separate calculation of its harmonic spectrum, by frozen waves, found no imaginary mode at its own wavevectors."]}, "run_times": {"this_property": ["Drawing of randomly displaced supercells: 1 s on 4 vCPUs (AMD EPYC).", "r²SCAN single point, 68 runs: from 6 s (63 atoms, 4 k-points) to 31 s (105 atoms, 2×2×2 k-mesh) on 16 vCPUs, summing to 15 min.", "r²SCAN DFPT permittivity and Born charges with their ground state (21 atoms, 36 k-points, 6×6×6 k-mesh for the density and further k-points of its own for the field's response): 50 s on 16 vCPUs (AMD EPYC).", "phono3py and FourPhonon, phonon Boltzmann transport with three-phonon scattering and randomly sampled four-phonon processes, after a fit of force constants to given forces (21 atoms, 343 three-phonon q-points): 2.5 min on 16 vCPUs (AMD EPYC).", "Together these used 5.0 vCPU-hours."]}}